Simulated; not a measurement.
{"formula": "Al2TeO6", "space_group": "P4_2/mnm", "property": "surface energy and band edges", "of": {"face": "(1 1 0)", "termination": "3 O, with Al4Te2O6 at 1.23 Å beneath it as cut"}, "method": {"name": "r²SCAN on a slab, with HSE06 for the band edges that are marked so", "program": "dft", "known_error": "In our tests on ten faces, ionisation energies were on average 0.4 eV off in HSE06 and 0.8 in r²SCAN, and up to 1.1 and 1.7 too low (MgO), and seven faces' affinities 0.3 and 0.4 eV off on average, and up to 0.9 and 1.2; the surface energy is untested."}, "notes": ["The band edges are the crystal's own, and leave out the face's states in the gap.", "The cut breaks 7.3 Al–O (1.91 Å) and 3.6 Te–O (1.93 Å) bonds per nm², for the two new faces together.", "The slab is bare and stoichiometric. A learned potential (PET-OMat) chose its cut and starting positions, from which r²SCAN relaxed it, with its middle held. A reconstruction may have been missed.", "The values leave out spin–orbit coupling.", "The remaining notes are on the crystal's structure and ground state.", "The gap in r²SCAN is typically 20 to 30% too narrow, by our tests."], "caution": "Some of these results are doubtful; see the notes after them.", "structure": {"cell": {"a": 4.455, "c": 8.724}, "sites": [["Al", "4e", 0, 0, 0.335], ["Te", "2a", 0, 0, 0], ["O", "4f", 0.3066, 0.3066, 0], ["O", "8j", 0.3038, 0.3038, 0.332]], "relaxed_in": "r²SCAN", "starting_structure": "a guess, made by putting other elements into another crystal's structure, and relaxing or resizing it with learned potentials", "slab": {"atoms": 108, "thickness_A": 18.9, "surface_cell": {"a": 6.3, "b": 8.72, "gamma": 90.0}}}, "values": {"surface_energy_J_per_m2": 1.61, "ionisation_energy_eV": 8.44, "electron_affinity_eV": 5.38, "ionisation_energy_hse06_eV": 9.36, "electron_affinity_hse06_eV": 5.13, "gap_at_face_eV": 0.22, "filled_surface_states_above_valence_top_eV": 1.29, "empty_surface_states_below_conduction_bottom_eV": 1.55, "tensile_surface_stress_averaged_over_directions_N_per_m": 1.0, "outer_atoms_move_out_from_slab_middle_A": {"O": 0.05}}, "ground_state": {"method": "r²SCAN", "program": "dft", "energy_above_hull_meV_per_atom": 0, "magnetic_order": "none"}, "notes_on_the_results": {"notes": ["The surface stress isn't converged with thickness: a thinner slab gives 1.3 N/m."]}, "run_times": {"this_property": ["The learned potential PET-OMat, first guess at the structure, which DFT may not use (18 atoms): 17 s on 4 vCPUs (AMD EPYC).", "The learned potential PET-OMat, screening and relaxations of candidate slabs, 3 runs (at most 128 atoms): from 3.1 min (1 face) to 8.2 min (12 faces) on 16 vCPUs (AMD EPYC), summing to 15 min.", "r²SCAN relaxation in a fixed cell, 6 runs (cell with vacuum): from 24 s (54 atoms, 8 k-points, 6 steps) to 51 s (108 atoms, 12 k-points, 6 steps) on 16 vCPUs, summing to 3.6 min.", "r²SCAN single point, 7 runs (cell with vacuum): from 21 s (54 atoms, 15 k-points) to 75 s (90 atoms, 15 k-points) on 16 vCPUs (Intel Xeon), summing to 5.2 min.", "r²SCAN single point, 5 runs: from 10 s (18 atoms, 90 k-points) to 36 s (54 atoms, 6 k-points, cell with vacuum) on 4 vCPUs (Intel Xeon), summing to 2.0 min.", "r²SCAN single point with band energies, 3 runs (cell with vacuum): from 64 s (90 atoms, 15 k-points, bands at 21 k-points) to 2.0 min (108 atoms, 20 k-points, bands at 16 k-points) on 16 vCPUs (Intel Xeon), summing to 4.9 min.", "r²SCAN single point with band energies (18 atoms, 75 k-points, bands at 1 k-point): 8 s on 4 vCPUs (Intel Xeon).", "HSE06 single point with band energies (18 atoms, 75 k-points, bands at 1 k-point): 19 s on 16 vCPUs (Intel Xeon).", "HSE06 single point, 3 runs (6 k-points, cell with vacuum): from 81 s (54 atoms) to 3.0 min (72 atoms) on 16 vCPUs (Intel Xeon), summing to 5.8 min.", "Together these used 9.3 vCPU-hours.", "These runs were for 3 cuts of its faces together."]}}